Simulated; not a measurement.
{"title": "A matched pair for the selective deposition of HfO₂: Hf(NEtMe)₄, with no inhibitor, on Cu(111) and on aminated cristobalite", "precursor": "Hf(NEtMe)₄ [tetrakis(ethylmethylamido)hafnium]", "series": ["Selective deposition: each precursor, with no inhibitor, on two surfaces. The first is bare Cu(111), and the second is α-cristobalite SiO₂(101) with 4.9 NH₂ per nm²", "Selective deposition: Hf(NEtMe)₄ [tetrakis(ethylmethylamido)hafnium], with no inhibitor, on two surfaces. The first is bare Cu(111), and the second is each member in turn"], "method": "Plane-wave PAW DFT, on periodic slabs. Learned potentials quenched any glass and proposed the poses and paths, and r²SCAN+rVV10 refined the lowest, so it gives the structures, bond lengths and charges. The other functionals' energies are single points on those structures, with hybrids only where the slab has a gap. A lower pose or path may exist, and only a few sorts of first reaction were searched.", "known_errors": "Such calculations failed our test of whether they predict a measured selectivity. A kinetic rule, which we fixed beforehand, turned their energies into a call of growth on one surface, on the other, or with no selectivity. It was right for 22 of 50 published cases (44%), where always saying “no selectivity” is right for 25. Of the 25 selective cases it got 6 and had 3 backwards, and it called 9 of the other 25 selective. Where all the functionals agreed it was right for 19 of 38. On 24 further cases it got 11, as does that same guess. This tests the slabs, the energies and that rule together, and says nothing of any one energy's accuracy. The simpler comparisons of rates that are given here weren't tested themselves, and neither they nor the methods' agreement should be read as a forecast of whether or where a film grows. Each surface is one small, ideal patch, which is taken to stay as it is. A rate is that of the most reactive site that was found, however scarce, so a face with few such sites can seem as reactive as one with many. Steps, grain boundaries, dirt, later reactions, the precursor's decomposition in the gas and the growth of nuclei are left out, so a ratio of first steps' rates isn't a film's selectivity. This method's transition states missed our check against measurements: r²SCAN+rVV10 put 18 of 19, mostly of small molecules on silicon and metals, lower against the gas than experiments do, and was off by 0.38 eV on average (76% of their mean size, or 3.7 decades in a rate at 250 °C), and rev-vdW-DF2 by 0.30 eV (59%). A second check judged r²SCAN+rVV10's mean errors by pass marks that we fixed beforehand. Its measurements are mostly of small molecules, and its desorptions mostly of weakly bound ones, near 200 K. The 55 free-energy barriers to desorption from metals were 22% off, mostly too high, which passes, but is no better than guessing one value for all (rev-vdW-DF2 was 30% off, mostly too low, and misses). Without Au and Ag r²SCAN+rVV10's error is 32%, which would miss. The 31 on bare oxides and graphite were 18% off, which passes (rev-vdW-DF2 was 29% off, and misses). The 20 prefactors of desorption were 1.5 decades off, mostly too high, which only just passes, but is no better than guessing one value for all. The 16 free-energy barriers to a first reaction on metals were 26% off, mostly too low, which misses (rev-vdW-DF2 was 26% off, mostly too low, and misses). The 14 free-energy barriers to a layer's decomposition on metals were 51% off, mostly too high, which misses, and is no better than guessing one value for all (rev-vdW-DF2 was 50% off, and misses). The worst was four times too high, in a perfect layer that left its fragments no free site, and 3 more layers gave no value. The 10 chances that a precursor reacts at a collision were 4.2 decades off, too high in 8, which misses, and is no better than guessing one value for all (rev-vdW-DF2 was 4.0 decades off, too high in 8, and misses). About half of those references are our estimates from the dose that saturates a face, whereas the calculation is for its best site. The 12 chances that H₂ or CH₄ reacts at a collision with a metal were 1.6 decades off, too high in 12, which passes (rev-vdW-DF2 was 1.0 decades off, too high in 10, and passes). The 43 full layers' densities were 27% off, which misses. On metals the outcome was right for 42 of 43 molecules that react on heating, and 18 of 27 that leave whole, which misses. Another 5 of its slowest cases hadn't ended. No rate was checked for a precursor of Mo, Ru or Hf, on a native oxide, or for any precursor on a layer. The aminated cristobalite slab isn't in its lowest form. The values here count from the slab as it was prepared, unless they say otherwise. We didn't test whether a state has taken a lower form.", "definitions": "Energies are electronic ones, in eV, with no zero-point term. A binding energy, a top and a reaction energy count from the surface and the molecule apart, and are negative where they lie lower. A reaction's top is its highest saddle, or what stands in for one, and its products may lie higher still. Its barrier is that top above the whole molecule's bound state, as it's given. No barrier was searched between that state and the gas or a path's start, so the desorption barrier is taken as the binding's size. A reaction's values are those of the site where its path was followed, and its product may lie lower at another. A table of the fastest reaction's rates takes each method's own fastest at each temperature. A star marks what is bound to the surface, and ·H a molecule or ligand that has taken up a hydrogen.", "rates": {"about": "Rates are by transition-state theory, from each named method's energies on r²SCAN+rVV10's structures, with a value for each temperature. The spread is the range of the methods' logarithms. rev-vdW-DF2 and optB88-vdW are close kin, so their agreement shows little. Gases are ideal, with their translation, rigid rotation, symmetry number and spin. Calculated vibrations are r²SCAN+rVV10's harmonic ones, of the whole molecule and of the surface's light atoms that it engages. A small imaginary one counts as real, and any under 50 cm⁻¹ is raised to that. Estimated vibrations come from a rule of ours, which turns a gas's rigid motions into soft vibrations and is fitted to calculated ones, so their prefactors are only typical ones. On 919 calculated states, most of them outside that fit, it misses the free energy's thermal part by 12% on average (about 13-fold in a rate at 280 °C), and by far more with bulky ligands, so it's shifted to match a like calculated state where there is one. Every site is taken to cover 0.2 nm², to match the calculated one, to ignore its neighbours and to trap each molecule that strikes it while it's empty. Desorption follows from that by detailed balance. “At once” marks a constant over kT/h, about 10¹³ s⁻¹, where this theory fails and no spread is given. A reaction's rate is how fast an unreacted site is converted for good, if that were its only reaction. A product can fall back until its by-product leaves, or until a further step uses it up, which is assumed to take a second. Only the time that a site spends unreacted is counted, so a rate can exceed that step's. An H atom that splits off an arriving molecule on a metal is assumed not to return. The rate includes the wait for a molecule, so it can't exceed the collisions, and methods that all reach that limit may still differ on the barrier. Tunnelling, other conformers and a weakly bound molecule's free gliding are left out, so the spread isn't the whole error. These are single steps on an ideal face, and not rates of growth.", "celsius": [150, 250, 350], "pressures_Pa": {"precursor": 10}}, "surfaces": {"Cu(111)": {"is": "bare Cu(111)", "work_function_eV": {"r²SCAN+rVV10": 4.94}}, "aminated cristobalite": {"is": "α-cristobalite SiO₂(101) with 4.9 NH₂ per nm²", "note": "Its top sheet keeps the crystal's tilts. In r²SCAN+rVV10 another pattern of tilts is lower, by 9 meV for each NH₂.", "slab's_band_edges_from_the_vacuum_eV": {"r²SCAN+rVV10": {"highest_filled": -5.94, "lowest_empty": -0.5}, "HSE06-D3(BJ)": {"highest_filled": -6.7, "lowest_empty": -0.61}}}}, "precursor_on_the_clean_surfaces": {"Cu(111)": {"cell": "1.48 nm², 108 atoms before the gas, 3×3 k-points and 510 eV", "whole_molecule": {"held_by": "3 bonds between its Hf and the face's Cu and 2 bonds between its N and the face's Cu", "shortest_distances_Å": {"its Hf to the face's Cu": 3.02, "its N to the face's Cu": 2.22}, "its_most_stretched_bond": "Hf–N, by 4%", "bader_charge_of_the_bound_molecule_e": 0.11, "binding_energy_eV": {"r²SCAN+rVV10": -1.93, "rev-vdW-DF2": -1.32, "optB88-vdW": -1.54, "spread": "0.61 eV (32%)"}, "vibrations": "calculated", "desorption": {"log10_prefactor_per_second_at_250_C": 21.7, "log10_rate_constant_per_second": {"r²SCAN+rVV10": [-0.3, 3.9, 6.7], "rev-vdW-DF2": [6.9, 9.7, 11.6], "optB88-vdW": [4.3, 7.7, 9.9], "spread": [7.2, 5.8, 4.9]}}}, "fastest_reaction_by_r²SCAN+rVV10_at_250_C": {"equation": "Hf(NEtMe)₄ → C₁₂H₃₁HfN₄* + H*, by C–H scission", "doubts": ["Some of these results are doubtful; see the notes after them."], "sort": "scission of one of its C–H bonds", "lengths_at_its_top_Å": {"C–H, parting": 1.64}, "bader_charge_of_the_gas's_atoms_at_its_end_e": 0.3, "barrier_eV": {"r²SCAN+rVV10": 0.6, "rev-vdW-DF2": 0.56, "optB88-vdW": 0.61, "spread": "0.05 eV (8%)"}, "top_eV": {"r²SCAN+rVV10": -1.33, "rev-vdW-DF2": -0.76, "optB88-vdW": -0.93, "spread": "0.57 eV (43%)"}, "reaction_energy_eV": {"r²SCAN+rVV10": -1.64, "rev-vdW-DF2": -1.05, "optB88-vdW": -1.23, "spread": "0.59 eV (36%)"}, "vibrations": "calculated and estimated", "log10_prefactor_per_second_at_250_C": 13.6, "notes_on_the_results": {"doubts": ["By r²SCAN+rVV10 at 250 °C its H could return within a second, so its rate holds only if that H is carried off."]}}, "log10_rate_of_the_fastest_reaction_per_site_per_second": {"r²SCAN+rVV10": [4.1, 4.1, 4.0], "rev-vdW-DF2": [4.1, 3.6, 2.6], "optB88-vdW": [4.1, 4.0, 3.7], "spread": [0.0, 0.5, 1.4]}, "other_reactions": [{"equation": "Hf(NEtMe)₄ → Hf(NEtMe)₃* + NEtMe*", "doubts": ["Some of these results are doubtful; see the notes after them."], "r²SCAN+rVV10": {"top_eV": -1.52, "reaction_energy_eV": -2.09}, "notes_on_the_results": {"doubts": ["At 250 °C its product mostly falls back.", "Its reaction energy is that of a lower form of the product, to which no way was calculated."]}}]}, "aminated cristobalite": {"cell": "1.63 nm², 120 atoms before the gas, 1×1 k-points and 540 eV", "whole_molecule": {"held_by": "1 bond between its Hf and the face's N", "shortest_distances_Å": {"its Hf to the face's N": 2.61}, "bader_charge_of_the_bound_molecule_e": -0.02, "binding_energy_eV": {"r²SCAN+rVV10": -0.93, "rev-vdW-DF2": -0.71, "optB88-vdW": -1.12, "HSE06-D3(BJ)": -0.96, "ωB97M-V": -1.03, "spread": "0.41 eV (44%)"}, "vibrations": "calculated", "desorption": {"log10_rate_constant_per_second": {"r²SCAN+rVV10": [11.5, "at once", "at once"], "rev-vdW-DF2": ["at once", "at once", "at once"], "optB88-vdW": [9.2, 11.5, 13.1], "HSE06-D3(BJ)": [11.2, "at once", "at once"], "ωB97M-V": [10.3, 12.5, "at once"]}}}, "fastest_reaction_by_r²SCAN+rVV10_at_250_C": {"equation": "N–H* + Hf(NEtMe)₄ → N–Hf(NEtMe)₃* + HNEtMe", "sort": "exchange of its NEtMe with the face's N–H", "lengths_at_its_top_Å": {"N–H, parting": 1.27, "H–N, forming": 1.35, "Hf–N, forming": 2.43}, "barrier_eV": {"r²SCAN+rVV10": 0.4, "rev-vdW-DF2": 0.4, "optB88-vdW": 0.44, "HSE06-D3(BJ)": 0.44, "ωB97M-V": 0.53, "spread": "0.13 eV (32%)"}, "top_eV": {"r²SCAN+rVV10": -0.52, "rev-vdW-DF2": -0.32, "optB88-vdW": -0.69, "HSE06-D3(BJ)": -0.52, "ωB97M-V": -0.5, "spread": "0.37 eV (71%)"}, "reaction_energy_with_the_by_product_in_the_gas_eV": {"r²SCAN+rVV10": -0.72, "rev-vdW-DF2": -0.6, "optB88-vdW": -0.86, "HSE06-D3(BJ)": -0.86, "ωB97M-V": -0.78, "spread": "0.26 eV (36%)"}, "the_same_with_the_product_settled_to_a_lower_form_which_the_rates_do_not_use_eV": {"r²SCAN+rVV10": -0.91, "rev-vdW-DF2": -0.74, "optB88-vdW": -1.01, "HSE06-D3(BJ)": -1.0, "ωB97M-V": -1.0, "spread": "0.27 eV (30%)"}, "desorption_barrier_of_the_by_product_eV": {"r²SCAN+rVV10": 0.52, "rev-vdW-DF2": 0.37, "optB88-vdW": 0.53, "HSE06-D3(BJ)": 0.39, "ωB97M-V": 0.61, "spread": "0.24 eV (46%)"}, "vibrations": "calculated", "log10_prefactor_per_second_at_250_C": 12.2}, "log10_rate_of_the_fastest_reaction_per_site_per_second": {"r²SCAN+rVV10": [0.9, -0.3, -1.1], "rev-vdW-DF2": [-1.5, -2.3, -2.8], "optB88-vdW": [2.9, 1.3, 0.2], "HSE06-D3(BJ)": [0.9, -0.3, -1.1], "ωB97M-V": [0.6, -0.5, -1.3], "spread": [4.4, 3.6, 3.0]}}}, "comparison": {"about": "These are calculated steps on ideal slabs, and no forecast of whether or where a film grows, even where the methods agree. A rule that we built on such steps called 22 of 50 published cases of selective deposition rightly (44%), where always saying “no selectivity” gets 25. What follows comes from the same states as the rates above. The precursor's uptake is how often an empty site gains it for at least a second. Where the bound molecule stays that long, every collision is assumed to count, less any that a calculated saddle before that state turns back. Otherwise it's the collisions times the chance of its likeliest reaction that leaves its central atom there. It has a range where a product can fall back or carry that atom off, or where the whole molecule, if it ignored its neighbours, would fill most sites but leaves within a second, as the further step that uses that state up takes a second or no time. Where r²SCAN+rVV10 has a by-product leave within that second, its calculated exit is the further step, and gives no range.", "log10_of_the_precursor's_uptake_on_Cu(111)_over_that_on_aminated cristobalite": {"r²SCAN+rVV10": [3.2, 4.4, 5.1], "rev-vdW-DF2": [5.6, 5.9, 5.3], "optB88-vdW": [1.2, 2.7, 3.4], "spread": [4.4, 3.2, 1.9]}, "at_250_C": "By r²SCAN+rVV10, on Cu(111) the precursor is taken up by reacting (Hf(NEtMe)₄ → C₁₂H₃₁HfN₄* + H*, by C–H scission), at about 10^4 s⁻¹. On Cu(111) that holds only if the H that it loses doesn't return. On aminated cristobalite the precursor is taken up by reacting (N–H* + Hf(NEtMe)₄ → N–Hf(NEtMe)₃* + HNEtMe), at about 10^0 s⁻¹. Its calculated uptake is at least tenfold faster on Cu(111) by all 3 methods. It's over 1 s⁻¹ on both by optB88-vdW."}, "run_times": {"about": "Measured hours of all the calculations that this pair draws on, most of which other records share. A card is a GPU.", "programs": ["dft", "dft", "PET-MAD-S 1.6.0", "simple-dftd3 1.7"], "r²SCAN+rVV10": {"core_hours": 1252.52}, "rev-vdW-DF2": {"core_hours": 55.95}, "optB88-vdW": {"core_hours": 52.74}, "HSE06-D3(BJ)": {"core_hours": 12.87}, "ωB97M-V": {"core_hours": 37.1, "card_hours": 0.01}, "searches, and other runs": {"core_hours": 161.23, "card_hours": 0.05}}}